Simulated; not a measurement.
{"formula": "Nb2VFe3", "space_group": "R-3m", "property": "plasma frequency and Fermi velocity", "method": {"name": "r²SCAN", "program": "The DFT code and BoltzTraP2 26.3.1", "known_error": "In our tests on 28 metals, its plasma frequencies missed the measured ones by 13% in the median and were mostly too high, most of all in the magnets Fe and FeSn, at 1.7 and 2.6 times the measured."}, "notes": ["BoltzTraP2 interpolated the bands from 396 irreducible k-points. The sums over the Fermi surface are at 300 K, without spin–orbit coupling. The plasma frequency is Drude's, unscreened. All electrons are taken to have one mean free path λ, which isn't calculated. Correlations that make electrons heavier are left out.", "These are the figures of the magnetic order that is given, and can change much with that order.", "The remaining notes are on the crystal's structure and ground state.", "r²SCAN can give a metal moments that are too large, or that the real one lacks, and can choose the wrong order."], "values": {"plasma_frequency_eV": 2.41, "rms_fermi_velocity_1e5_m_per_s": 2.28, "resistivity_times_mean_free_path_1e-16_ohm_m2": 21.3, "lowest_plasma_frequency_eV": 1.74, "highest_plasma_frequency_eV": 2.68, "resistivity_times_mean_free_path_along_best_axis_1e-16_ohm_m2": 18.1, "resistivity_times_mean_free_path_along_worst_axis_1e-16_ohm_m2": 32.7}, "structure": {"cell": {"a": 4.885, "c": 12.077}, "sites": [["Nb", "6c", 0, 0, 0.3731], ["V", "3a", 0, 0, 0], ["Fe", "9d", 0.5, 0, 0.5]], "relaxed_in": "r²SCAN", "starting_structure": "a calculated one from the Alexandria database"}, "ground_state": {"method": "r²SCAN", "program": "dft", "energy_above_hull_meV_per_atom": 0, "magnetic_order": "antiferromagnetic"}, "notes_on_the_results": {"notes": ["The plasma frequency is 2.68 eV in the ab plane and 1.74 along c, with a root mean square of 2.41. On their own k-mesh, these sums have 0.59 states per eV and atom at the Fermi level.", "The resistivity times λ is 18.1 × 10⁻¹⁶ Ω m² in the ab plane and 32.7 along c, with a harmonic mean of 21.3."]}, "run_times": {"this_property": ["r²SCAN single point with band energies, 5 runs (12 atoms, 500 k-points, spin-polarised): from 21 s (bands at 58 k-points) to 58 s (bands at 320 k-points) on 16 vCPUs (AMD EPYC), summing to 3.0 min.", "BoltzTraP2, band interpolation and Boltzmann transport, 3 runs (12 atoms): from 6 s (12 bands, 58 irreducible k-points) to 7 s (14 bands, 396 irreducible k-points) on 4 vCPUs (AMD EPYC), summing to 19 s.", "Together these used 48 vCPU-minutes."]}}